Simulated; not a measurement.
{"formula": "NiB", "space_group": "Pnma", "property": "Raman spectrum", "method": {"name": "harmonic modes at Γ, from force constants by perturbation theory in r²SCAN", "program": "The DFT code, with our own scripts for the modes and their symmetries", "known_error": "In our tests on 8 metals, half of 23 measured Raman lines were met within 2.1%, but three were 13 to 15% off."}, "notes": ["Only a few kinds of bond are examined in naming a mode's motion, so it may also stretch others.", "The lines' areas aren't calculated.", "The k-points can move a metal's low modes far: in our tests a denser mesh raised one by half in one metal, and made a large imaginary one real in another."], "caution": "Some of these results are doubtful; see the notes after them.", "structure": {"cell": {"a": 5.458, "b": 2.955, "c": 3.93}, "sites": [["Ni", "4c", 0.1793, 0.25, 0.1171], ["B", "4c", 0.0342, 0.25, 0.6165]], "relaxed_in": "r²SCAN", "starting_structure": "a calculated one from the Alexandria database"}, "values": {"lines_allowed_by_symmetry": 12, "strongest_line_cm-1": null, "strongest_line_percent_of_area": null, "strongest_line_efficiency_1e-9_per_cm_per_sr": null, "total_efficiency_1e-9_per_cm_per_sr": null, "lines": [{"frequency_cm-1": 175, "symmetry": "Ag", "kinetic_energy_and_motion": "Ni 98%"}, {"frequency_cm-1": 180, "symmetry": "B3g", "kinetic_energy_and_motion": "Ni 100%"}, {"frequency_cm-1": 225, "symmetry": "B1g", "kinetic_energy_and_motion": "Ni 99%"}, {"frequency_cm-1": 235, "symmetry": "B2g", "kinetic_energy_and_motion": "Ni 98%"}, {"frequency_cm-1": 235, "symmetry": "Ag", "kinetic_energy_and_motion": "Ni 100%"}, {"frequency_cm-1": 264, "symmetry": "B2g", "kinetic_energy_and_motion": "Ni 99%"}, {"frequency_cm-1": 502, "symmetry": "Ag", "kinetic_energy_and_motion": "B 99%"}, {"frequency_cm-1": 546, "symmetry": "B2g", "kinetic_energy_and_motion": "B 100%"}, {"frequency_cm-1": 620, "symmetry": "Ag", "kinetic_energy_and_motion": "B 100%; stretches B–B"}, {"frequency_cm-1": 621, "symmetry": "B2g", "kinetic_energy_and_motion": "B 98%; stretches B–B"}, {"frequency_cm-1": 790, "symmetry": "B1g", "kinetic_energy_and_motion": "B 99%; stretches B–B"}, {"frequency_cm-1": 792, "symmetry": "B3g", "kinetic_energy_and_motion": "B 100%; stretches B–B"}], "optical_modes_by_where_symmetry_allows_them": {"Raman": "4Ag + 2B1g + 4B2g + 2B3g", "infrared": "3B1u + B2u + 3B3u", "neither Raman nor infrared": "2Au"}}, "ground_state": {"method": "r²SCAN", "program": "dft", "energy_above_hull_meV_per_atom": 10, "magnetic_order": "none"}, "notes_on_the_results": {"notes": ["In r²SCAN the crystal has no gap, so any laser would be in resonance.", "A separate calculation of its harmonic spectrum, by frozen waves, found no imaginary mode at its own wavevectors.", "The remaining notes are on the crystal's structure and ground state.", "Another structure of this formula, a measured one (COD 9008947) in space group Cmcm, lies 8 meV per atom below the crystal."]}, "run_times": {"this_property": ["r²SCAN DFPT Γ-point phonons with their ground state (8 atoms, 1,296 k-points): 7.8 min on 16 vCPUs (Intel Xeon)."]}}